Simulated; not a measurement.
{"formula": "Rb2Li2SnO4", "space_group": "C2/m", "property": "spin–orbit splittings at the band edges", "method": {"name": "r²SCAN with spin–orbit coupling", "program": "dft", "known_error": "In our tests on 11 semiconductors with no atom heavier than tellurium, r²SCAN's split-off energies were typically 5% under the measured ones (in Carrier and Wei, arXiv:cond-mat/0403409), while its gaps are usually too narrow, and its spin splittings have had only one test against measurement (Sakano et al., arXiv:1205.3005)."}, "notes": ["The bands, and so the gap, were made self-consistent with spin–orbit coupling, with no atom moved.", "The crystal has an inversion, which with time reversal keeps every level twofold, so no band's spins are split.", "Coordinates of k are in the reciprocal axes of the conventional cell.", "The remaining notes are on the crystal's structure and ground state.", "The gap in r²SCAN is typically 20 to 30% too narrow, by our tests."], "values": {"r²SCAN_gap_without_the_coupling_eV": 3.34, "r²SCAN_gap_with_the_coupling_eV": 3.34, "valence_top_at": "zone-boundary point k = (1, 0, −0.5)", "conduction_bottom_at": "Γ", "valence_spin_splitting_meV": 0, "valence_spin_splitting_coefficient_α_eV_Å": 0, "conduction_spin_splitting_meV": 0, "conduction_spin_splitting_coefficient_α_eV_Å": 0}, "structure": {"cell": {"a": 12.105, "b": 3.321, "c": 6.436, "beta": 109.05}, "sites": [["Rb", "4i", 0.1408, 0, 0.5618], ["Li", "4i", 0.3194, 0, 0.0142], ["Sn", "2a", 0, 0, 0], ["O", "4i", 0.181, 0, 0.1248], ["O", "4i", 0.4833, 0, 0.204]], "relaxed_in": "r²SCAN", "starting_structure": "a calculated one from the Alexandria database"}, "ground_state": {"method": "r²SCAN", "program": "dft", "energy_above_hull_meV_per_atom": 18, "magnetic_order": "none"}, "notes_on_the_results": {"notes": ["Without the coupling, neither edge is a threefold level that lies clear of the other bands, so no split-off energy is given."]}, "run_times": {"this_property": ["r²SCAN+SOC single point with band energies (9 atoms, 80 k-points, with a search for the band edges over many further k-points): 18 s on 16 vCPUs (Intel Xeon)."]}}